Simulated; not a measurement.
{"formula": "Y8BiSb3Te4", "space_group": "R-3m", "property": "electric field gradients and quadrupole couplings", "method": {"name": "r²SCAN+rVV10", "program": "dft", "known_error": "In our tests on 74 crystals, 83 quadrupole couplings of various elements lay typically 10% from the measured ones, and within 25% four times in five, though small ones can be far off."}, "notes": ["The gradients are for atoms at rest. Vzz is the tensor's principal value of largest size. A coupling is the size of eQVzz/h, for the isotope's tabulated quadrupole moment Q (Stone, IAEA, INDC(NDS)-0833, 2021, and for Bi arXiv:2503.19488). A site's number counts its element's sites in the structure's order. The gradients are calculated with harder PAW data than usual, which can change the gradients at elements other than Bi by about a tenth.", "Spin–orbit coupling is left out, which can move the gradients at and beside Bi, Sb and Te. In our tests it moved some heavy elements' by next to nothing, and Bi's in Bi₂Se₃ by over half."], "caution": "Some of these results are doubtful; see the notes after them.", "values": {"sites": {"Y1": {"Vzz_1e21_V_per_m2": 0.29, "asymmetry": 0.0}, "Y2": {"Vzz_1e21_V_per_m2": 0.33, "asymmetry": 0.53}, "Bi": {"Vzz_1e21_V_per_m2": 2.99, "asymmetry": 0.0, "Vzz_axis": "along c", "isotope": "209Bi", "quadrupole_coupling_size_MHz": 30.5, "highest_NQR_line_MHz": 5.08}, "Sb": {"Vzz_1e21_V_per_m2": 1.57, "asymmetry": 0.09, "isotope": "121Sb", "quadrupole_coupling_size_MHz": 20.6, "highest_NQR_line_MHz": 6.17}, "Te1": {"Vzz_1e21_V_per_m2": -1.75, "asymmetry": 0.0}, "Te2": {"Vzz_1e21_V_per_m2": -2.01, "asymmetry": 0.37}}}, "structure": {"cell": {"a": 8.742, "c": 21.37}, "sites": [["Y", "6c", 0, 0, 0.2537], ["Y", "18h", 0.1647, 0.8353, 0.5862], ["Bi", "3a", 0, 0, 0], ["Sb", "9e", 0.5, 0, 0], ["Te", "3b", 0, 0, 0.5], ["Te", "9d", 0.5, 0, 0.5]], "relaxed_in": "r²SCAN+rVV10", "starting_structure": "a calculated one from the Alexandria database"}, "ground_state": {"method": "r²SCAN+rVV10", "program": "dft", "energy_above_hull_meV_per_atom": 3, "magnetic_order": "none"}, "notes_on_the_results": {"notes": ["By Löwdin's projections, Bi's p orbital along the axis of Vzz holds 1.33 electrons, and the two across it 1.32 each on average. These counts move charge from anions to cations, so they compare only between sites with like neighbours, and to about 0.03 electron. In our tests an imbalance of under 0.2 electron followed the gradient poorly.", "At Y1, Y2, Sb, Te1 and Te2, a coarser mesh of k-points may change the gradient by up to a quarter, or by 0.04 × 10²¹ V/m² where it is small."]}, "run_times": {"this_property": ["r²SCAN+rVV10 single point with electric field gradients, 2 runs (16 atoms, 800 eV cutoff): 43 s (6×6×6 k-mesh) and 52 s (432 k-points) on 16 vCPUs (AMD EPYC).", "r²SCAN+rVV10 single point (16 atoms, 8×8×8 k-mesh): 35 s on 16 vCPUs (AMD EPYC).", "Together these used 35 vCPU-minutes."]}}